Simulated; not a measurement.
{"property": "core-level binding energies and their shifts (XPS)", "surface": "bare monoclinic ZrO₂(-111)", "species": "HBr (hydrogen bromide), adsorbed whole. Its Br is bonded to 1 Zr of the surface.", "structure_from": "r²SCAN+rVV10 in our DFT code relaxed it, after a search with a learned potential. It's the lowest structure found in which the adsorbate stays whole, but the search also met a lower product of a reaction. In that functional it lies at -0.47 eV from the clean slab and the free adsorbate.", "series": ["Core levels after adsorption of the hydrides of Ge, As, Se and Br on bare monoclinic ZrO₂(-111), changing the element", "Core levels after adsorption of the hydrogen halides on bare monoclinic ZrO₂(-111), changing the halogen", "Core levels after adsorption of HBr on bare oxides, changing the oxide", "Core levels after adsorption of HBr on monoclinic ZrO₂(-111), changing how the surface is ended"], "slab": "The slab was cut from the bulk crystal, with 3 trilayers, of which the lowest is held. Its back is bare and relaxed. Here its cell has 72 O, 36 Zr, Br and H in all, on 1.33 nm², which makes 0.75 of the added species per nm².", "definition": "A binding energy is the energy that takes one electron out of that atom's core shell, with the other electrons relaxed and the nuclei held, as in the main line of an X-ray photoelectron spectrum (XPS). It counts from the clean face's vacuum level, with the substrate's own lines held where they are on the clean face, as spectra are aligned in practice. A measured spectrum counts from the sample's Fermi level, and so lies several eV lower, so it's the distances between the lines here, the substrate's included, that compare with one. A shift is this line less the other, so that a positive one is a higher binding energy. Its initial-state part is the change in the depth of the shell's Kohn–Sham level without a hole, and its final-state part is the rest, which is negative where the hole is better screened. Satellites, multiplets and vibrations are left out.", "method": "Plane-wave PAW DFT in VASP 6.6.1, in r²SCAN, HSE06 and PBEsol, all on that one structure, with a cutoff of 450 eV, real-space projectors, Gaussian smearing of 0.05 eV, the Γ point, and the Coulomb kernel cut off across the vacuum. The PAW files are O, Zr_sv, Br_GW and H. Each energy is the difference of two self-consistent total energies, with and without the hole (ΔSCF). The hole is spherical and has no spin, and the rest of the core is frozen. The runs have no spin. The electron leaves the slab. Our own classical correction turns the thin slab, with a hole in every cell, into a thick solid with one hole. It treats the hole as a charge in a layered dielectric (after Komsa and Pasquarello, Phys. Rev. Lett. 110, 095505, 2013), whose permittivity is the slab's own answer to a field in r²SCAN. With a hole the bands' fillings are held, with few or no empty bands, so VASP's warnings of too few bands and of their order are expected. The energy is minimised until a step gains under 3 meV, or for at most 16 steps (twice, if those still gain over 30), in PBEsol from the ground state's orbitals, and then in each other functional from the last one's. That aims at the state which grows out of the ground state, though where the hole pulls an empty level down, electrons can drift into it. Charges are Bader's, from critic2, and count the hole's own. They're only a rough guide to a shift, since a hole makes its atom's basin swell, and the border between two atoms of one element moves easily. So a species' gain of Bader electrons overstates what the hole draws from the slab, most of all where its atom is bonded to the surface. A bond here is a distance within about 0.4 Å of the sum of two covalent radii.", "scale": "The calculation gives only differences, so each functional is made to match one measured line of each element, which no shift depends on: Br 3d5/2 at 77.36 eV in HBr gas (as given by Beach, 1985); Zr 3d5/2 at 178.8 eV from the Fermi level in zirconium (as given by the X-Ray Data Booklet), with HSE06 made to match r²SCAN on ZrCl4 gas instead; O 1s at 539.9 eV in H2O gas (as given by Ozaki et al., 2016). ", "known_errors": "Our lab check was on OH, water and small molecules on oxides, half of them on TiO₂. r²SCAN missed 14 measured shifts between two lines of one element in one sample by 0.30 eV on average, or 11% of their mean size (HSE06 by 0.31 eV and PBEsol by 0.29 eV), and by 1.1 at most, and had the right sign in 14 of the 14 of 0.2 eV or more. It missed 4 distances between lines of unlike elements by 0.34 eV on average, or 0.16% (HSE06 by 0.26 eV and PBEsol by 0.53 eV), and by 0.5 at most. That met our own marks. It had no case like this one, with such a species on this sort of substrate, so these values' errors may be larger. A transition metal's own line in a compound is less sure: r²SCAN missed 6 measured shifts of Ti, Cr, Fe and Co between gases by 0.45 eV on average, or 18% (HSE06 by 0.30 eV). The scale of Zr is set in a metallic crystal, and carries over to other materials less well. On such scales r²SCAN's binding energies of gases were off from measurements by -0.1 to +0.1 eV for Sn, -1.2 to -0.3 eV for Ti, -1.1 to -0.3 eV for Cr, +0.3 to +0.4 eV for Fe and +0.2 to +0.9 eV for Co (at most 0.3%), and no other element was tested. A distance between such a line and another element's has that error too, and shifts between like compounds should be surer. On the molecules by which we chose the PAW files, r²SCAN's shifts differed on average from those of all-electron PySCF, whose whole core relaxes, by 0.08 eV for Br (3%; 4 molecules; 0.01 eV in the final-state part alone), 0.05 eV for Zr (2%; 4 molecules; 0.05 eV in the final-state part alone) and 0.03 eV for O (2%; 8 molecules; 0.05 eV in the final-state part alone). In tests on a few insulators and semiconductors, a line moved by 0.03 eV on average and 0.16 at most with the holes twice as far apart, at the same coverage (21 holes, in PBEsol); by 0.03 eV on average and 0.10 at most with a thicker slab (9 holes, in PBEsol); by 0.01 eV on average and 0.08 at most with a finer k-mesh (15 holes, in PBEsol); by 0.03 eV on average and 0.13 at most with a cutoff of 600 eV and exact projectors (9 holes, in r²SCAN). Between our thin slabs of one compound, the distance of the substrate's own lines from each other varies by up to about 0.4 eV (0.7 in SrTiO₃). No shift of a surface species from a free molecule was checked against measurements, and such a one also has the error of the face's vacuum level. The lines are for this coverage, and include the field of the species in the other cells. In three PBEsol tests outside metals, a quarter of the coverage moved a line by 0.14 to 0.37 eV, or 14 to 27% of the species' change to the vacuum level. A line also depends on its structure: bonds 0.02 Å shorter moved one molecule's Hf 4f by 0.22 eV.", "substrate": {"about": "Its own lines are of a hole on one atom near the clean slab's middle, which is only 4 Å under its outermost atoms, moved by their initial-state shifts to the mean of that element's atoms there.", "binding_energy_eV": {"Zr 3d5/2": {"r²SCAN": 186.73, "HSE06": 186.76, "PBEsol": 186.43}, "O 1s": {"r²SCAN": 535.15, "HSE06": 535.18, "PBEsol": 535.34}}, "standard_deviation_of_those_atoms'_levels_in_r²SCAN_eV": {"Zr": 0.09, "O": 0.29}, "electronic_permittivity_in_the_slab's_middle_in_r²SCAN": 4.9, "change_of_the_vacuum_level_from_the_clean_face's_in_r²SCAN_eV": -0.29}, "lines": [{"line": "Br 3d5/2", "atom": "Br1", "which_is": "Br in HBr, bonded to H, and to Zr of the surface", "atoms_like_it_with_itself": 1, "bond_lengths_ang": {"H": [1.42], "surface Zr": [3.09]}, "height_over_the_clean_face's_outermost_heavy_atom_ang": 1.8, "binding_energy_eV": {"r²SCAN": 76.76, "HSE06": 76.8, "PBEsol": 76.67}, "shifts": [{"from": "free HBr's Br bonded to H", "eV": {"r²SCAN": -0.6, "HSE06": -0.56, "PBEsol": -0.69}, "initial-state_part_in_r²SCAN_eV": 0.96, "final-state_part_in_r²SCAN_eV": -1.56}], "in_r²SCAN": {"bader_charge_without_and_with_the_hole_e": [-0.13, 0.41], "species'_gain_of_bader_electrons_with_the_hole": 0.14, "correction_for_the_hole's_images_already_included_eV": 2.62}}, {"line": "Zr 3d5/2", "atom": "Zr2", "which_is": "surface Zr bonded to 6 O, and to Br of the species", "atoms_like_it_with_itself": 1, "bond_lengths_ang": {"O": [2.04, 2.09, 2.11, 2.18, 2.24, 2.26], "species Br": [3.09]}, "height_over_the_clean_face's_outermost_heavy_atom_ang": -1.1, "binding_energy_eV": {"r²SCAN": 186.92, "HSE06": 186.97, "PBEsol": 186.6}, "shifts": [{"from": "the substrate's own line", "eV": {"r²SCAN": 0.19, "HSE06": 0.21, "PBEsol": 0.17}, "initial-state_part_in_r²SCAN_eV": 0.17, "final-state_part_in_r²SCAN_eV": 0.02}], "in_r²SCAN": {"bader_charge_without_and_with_the_hole_e": [2.62, 2.65], "correction_for_the_hole's_images_already_included_eV": 2.15}}], "agreement_of_the_functionals": {"shifts_whose_sign_they_agree_on": 2, "shifts_whose_sign_they_disagree_on": 0, "their_mean_span": "0.09 eV, or 22% of the shifts' mean size"}, "clean_face's_top_atoms'_binding_energies_in_r²SCAN_eV": ["Zr bonded to 6 O, 1.4 Å deep: 186.75", "Zr bonded to 7 O, 1.4 Å deep: 186.50"], "structure": {"about": "In Å, with z along the outward normal. The atoms with lines are numbered, and the rest of the species and the slab's nearest atoms follow.", "cell_ang": [[11.97, 0.0, 0.0], [-4.981, 11.115, 0.0], [0.0, 0.0, 22.0]], "atoms": ["Br1 0.00 0.00 0.00", "Zr2 -0.83 -0.38 -2.95", "H -0.43 -1.26 0.50", "O -0.78 -0.76 -4.96", "O -2.03 -1.95 -2.27", "O 1.20 0.19 -3.08", "O 0.43 -2.15 -2.76", "O -2.86 0.07 -3.76", "O -1.43 1.72 -2.39", "Zr -2.53 0.14 -5.87", "Zr -3.90 -1.84 -3.26", "Zr 2.35 -1.62 -3.28", "Zr -0.87 -3.84 -2.74", "O 1.30 2.64 -1.83", "Zr -3.30 2.09 -3.27"]}, "run_times": ["the ground state of a slab in VASP, in PBEsol and then r²SCAN and then HSE06, with its answer to a field (110 atoms): 2,399 s on 16 vCPUs (AMD EPYC).", "a core hole of a slab in VASP, in PBEsol and then r²SCAN and then HSE06, 2 runs (110 atoms): 1,769 to 2,387 s each on 16 vCPUs (AMD EPYC)."]}